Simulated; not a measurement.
{"formula": "La4IrSe2S", "space_group": "P2/m", "property": "surface energy and work function", "of": {"face": "(0 0 1)", "terminations": ["2 Se, with La at 1.83 Å beneath it as cut", "La, with La at 0.14 Å and IrS at 1.70 Å beneath it as cut"]}, "method": {"name": "r²SCAN+rVV10 on a slab", "program": "dft", "known_error": "In our r²SCAN tests, work functions were 0.2 eV too low on average and up to 0.7 (37 faces of 16 crystals), and five elements' mean surface energies within 21% of measurement; compounds' are untested."}, "notes": ["The surface stress is rough: in our test on one face of a metal, it went from 0.8 to 1.9 N/m with the mesh and the thickness.", "The cut breaks 19.3 La–Se (3.04 to 3.16 Å) bonds per nm², for the two new faces together.", "The slab's two sides differ, so its energy and stress are their means, and any pair of numbers is in the order of the terminations.", "The slab is bare and stoichiometric. A learned potential (PET-OMat) chose its cut and starting positions, from which r²SCAN+rVV10 relaxed it, with its middle held. A reconstruction may have been missed, and no other thickness was tried.", "The values leave out spin–orbit coupling."], "structure": {"cell": {"a": 7.447, "b": 4.172, "c": 7.538, "beta": 110.12}, "sites": [["La", "2m", 0.2558, 0, 0.7592], ["La", "2n", 0.2266, 0.5, 0.2216], ["Ir", "1a", 0, 0, 0], ["Se", "1f", 0, 0.5, 0.5], ["Se", "1g", 0.5, 0, 0.5], ["S", "1e", 0.5, 0.5, 0]], "relaxed_in": "r²SCAN+rVV10", "starting_structure": "a calculated one from the Alexandria database", "slab": {"atoms": 16, "thickness_A": 14.2, "surface_cell": {"a": 4.17, "b": 7.45, "gamma": 90.0}}}, "values": {"mean_surface_energy_J_per_m2": 1.37, "work_function_eV": [5.85, 3.0], "mean_tensile_surface_stress_averaged_over_directions_N_per_m": -0.3, "outer_atoms_move_out_from_slab_middle_A": [{"Se": {"least": -0.23, "greatest": -0.09}}, {"La": -0.2}]}, "ground_state": {"method": "r²SCAN+rVV10", "program": "dft", "energy_above_hull_meV_per_atom": 16, "magnetic_order": "none"}, "notes_on_the_results": {"notes": ["Another cut of this face gives 1.28 J/m², as the mean of its two sides.", "Another cut of this face gives 1.17 J/m²."]}, "run_times": {"this_property": ["The learned potential PET-OMat, first guess at the structure, which DFT may not use (8 atoms): 9 s on 4 vCPUs (AMD EPYC).", "The learned potential PET-OMat, screening and relaxations of candidate slabs, 4 runs (at most 112 atoms): from 22 s (1 face) to 1.8 min (14 faces) on 16 vCPUs, summing to 3.2 min.", "r²SCAN+rVV10 relaxation in a fixed cell, 6 runs (cell with vacuum): from 92 s (16 atoms, 45 k-points, 6 steps) to 3.1 min (32 atoms, 25 k-points, 6 steps) on 16 vCPUs (Intel Xeon), summing to 14 min.", "r²SCAN+rVV10 single point, 11 runs: from 24 s (8 atoms, 1,040 k-points) to 1.9 min (16 atoms, 560 k-points) on 16 vCPUs, summing to 12 min.", "Together these used 7.6 vCPU-hours.", "These runs were for 6 cuts of its faces together."]}}